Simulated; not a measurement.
{"fragment": "Al(acac)Cl", "formula": "AlC5H7O2Cl", "abbreviations": {"acac": "acetylacetonate, C5H7O2"}, "face": "CoAl(110)", "about": "Part of a network of reactions for the thermal atomic layer deposition of CoAl on itself. The slab was cut from the crystal at rev-vdW-DF2's lattice (a = 2.839 Å), and is 6.2 Å thick, with its lowest 50% of atoms held and Al and Co outermost. It's the face that NiAl and RhAl have lowest in rev-vdW-DF2, and its surface energy is 5% above that of CoAl's own lowest, (210), at the middle of the film's range of chemical potentials. In rev-vdW-DF2's tests of this slab with Cl, CO and an adatom, a finer k-mesh than the energies' moved an energy of adsorption by up to 0.02 eV (0.8%), a wider cell (where the site was the same) by 0.006 eV (0.3%), and more held layers by 0.04 eV (1.9%), where the percentages are of those energies' mean size. The clean slab has no moment in rev-vdW-DF2, but r²SCAN+rVV10 has a magnetic state that is 41 meV an atom lower, which isn't used.", "method": "Plane-wave PAW DFT. rev-vdW-DF2 made the structures and vibrations, from starts that learned potentials proposed, and r²SCAN+rVV10, optB88-vdW and RPBE are single points on those structures. optB88-vdW is close kin to rev-vdW-DF2, so their agreement shows little, and RPBE has no dispersion, so it binds large fragments too weakly. A star marks what is adsorbed. Each fragment is alone in its cell on a clean face, where a film that grows is crowded and rough. Energies are electronic, with no zero-point energy unless they say so. The slab is Al32Co32, with its lowest 32 atoms held, in a cell of 0.91 nm² by 25 Å, with a dipole correction. Its k-mesh is 2×2 shifted for structures and 3×3 shifted for energies, which are extrapolated from a Gaussian smearing of 0.2 eV. Each energy had a search for lower electronic states. rev-vdW-DF2's also tested for a magnet, and the other methods have spin only where it found one. Free molecules and solids were relaxed in rev-vdW-DF2 too, in cells and meshes of their own, and each method has one cutoff for them and the slab. Atoms count as bonded within 1.22 times the sum of their covalent radii plus 0.1 Å, and hollows of different stacking aren't told apart. Wavenumbers are with the slab held still, so by the reduced mass the stretch of a bond to one of its atoms is too low, by up to about half where that atom is much the lighter.", "search": "The learned potential PET-MAD relaxed 112 starts, which were made by docking it at random sites. It then tried 96 changes to the lowest. Another learned potential relaxed 144 more starts. DFT relaxed 5 of the proposed structures.", "known_errors": ["Against 9 binding energies of H, O and small molecules on Ru, Rh and Ir, derived from measurements, the mean absolute error was 0.33 eV (29% of the mean size) in rev-vdW-DF2, 0.49 (43%) in r²SCAN+rVV10, 0.33 (29%) in optB88-vdW and 0.29 (25%) in RPBE. In rev-vdW-DF2, all of them were too strong. RPBE's error is mostly that of NH₃ and two alkanes, which it binds too weakly or not at all. In rev-vdW-DF2, 7 differences between them of over 0.2 eV (0.61 on average) were 25% off, and 100% had the right sign. So rev-vdW-DF2 missed our pass mark (0.2 eV and 25%, with differences under 50% off and 85% right in sign). Trends between faces are barely tested. No measured case had a halogen, a precursor or a large ligand, or was on Mo or a compound.", "In all 26 whole reactions that were checked against tabulated enthalpies (of metal halides, carbonyls and RuO₄), all four methods put the way from the gaseous precursor to the film too far uphill, by a mean 1.6 to 1.9 eV a molecule (47% to 57% of the mean size). Their spread doesn't show this error, and how it's shared among the steps is unknown.", "A random 75 early fragments were searched again, about three times as hard and from another seed. In rev-vdW-DF2 that found a state over 0.1 eV lower (3% of a mean formation energy) in 6 of them, by at most 0.8 eV. The larger ones among them had had about 50 to 65 starts on PET-MAD, where later ones have 112."], "first_starts_that_became_something_else_on_PET-MAD": {"Al(acac)* + Cl*": 3, "Al(CH3C(O)CC(CH3)O)Cl* + H*": 3, "AlO(CH3CCC(CH3)O)Cl* + H*": 1, "Al(cyclo[C(CH3)(O)C(CH3)(O)CH])Cl*": 1, "others": 3}, "formation_energy_eV": {"reaction": "Al(solid) + 5 CH4(g) + 2 H2O(g) + HCl(g) → Al(acac)Cl* + 9 H2(g)", "rev-vdW-DF2": 0.35, "r²SCAN+rVV10": 0.66, "optB88-vdW": 0.05, "RPBE": 3.35, "range": "3.30 eV, 299% of their mean size (0.61 eV without RPBE)", "signs": "agree"}, "in_rev-vdW-DF2": {"bonded": "Al to 2 Al and 1 Co; C to 1 Co (×2); O to 1 Al (×2); C to 1 Al and 1 Co", "bonds_to_the_slab_Å": {"Al1–Co(s)": [2.39], "Al1–Al(s)": [2.69, 2.83], "C6–Co(s)": [2.06], "O7–Al(s)": [1.95], "C8–Co(s)": [2.11], "C10–Co(s)": [2.08], "C10–Al(s)": [2.5], "O15–Al(s)": [1.89]}, "own_bonds_Å": {"C2–C6": 1.51, "Al1–O7": 1.86, "C6–O7": 1.43, "C6–C8": 1.44, "C8–C10": 1.48, "C10–C11": 1.52, "Al1–O15": 1.86, "C10–O15": 1.46, "Al1–Cl16": 2.12}, "bader_charge_e": -0.81, "bader_charges_e": {"Al1": 2.24, "C2": 0.04, "C6": 0.31, "O7": -1.4, "C8": -0.15, "C10": 0.25, "C11": 0.04, "O15": -1.41, "Cl16": -0.82}, "work_function_eV": {"clean": 5.0, "with_it": 4.95}, "d_band_centre_of_the_bonded_atoms_when_clean_eV": -0.72, "largest_move_of_a_slab_atom_Å": 0.2, "poses_and_their_eV_above_it_on_the_structures_mesh": [["Al to 2 Al and 1 Co; C to 1 Co (×2); O to 1 Al (×2); C to 1 Al and 1 Co", 0.0], ["Al to 2 Al and 1 Co; C to 1 Al and 1 Co; O to 1 Al (×2); C to 1 Co (×2)", 0.0], ["Al to 2 Al and 1 Co; H to 1 Co; C to 1 Al and 1 Co; O to 1 Al; C to 1 Co", 0.19], ["Al to 2 Al and 1 Co; Cl to 1 Co", 0.2]], "structure_Å": "Al1 0.00 0.00 1.99; C2 4.00 -0.61 2.75; H3 3.68 -0.46 3.79; H4 4.77 -1.40 2.73; H5 4.47 0.33 2.40; C6 2.79 -0.97 1.92; O7 1.86 0.12 1.97; C8 2.38 -2.35 1.87; H9 3.10 -3.03 2.34; C10 1.02 -2.91 1.80; C11 0.63 -3.83 2.95; H12 1.35 -4.66 3.05; H13 0.63 -3.25 3.90; H14 -0.37 -4.25 2.80; O15 0.03 -1.84 1.68; Cl16 -0.83 0.52 3.88; Al(s) 2.00 0.72 0.12; Al(s) 0.29 -1.57 -0.17; Co(s) -0.47 0.77 -0.22; Co(s) 2.93 -1.63 -0.03; Co(s) 1.24 -3.85 -0.04"}, "doubts": ["Some of these results are doubtful; see the notes after them."], "notes_on_the_results": {"doubts": ["It had the program's warning on its electronic state: unconfirmed nonmagnetic state."]}, "run_times": ["a search for a fragment's poses with the learned potential PET-MAD (80 atoms): 760 s on 16 vCPUs (AMD EPYC).", "relaxations with a learned potential, and not DFT (80 atoms): 25 s on one shared H100.", "rev-vdW-DF2 relaxation of a slab, 6 runs (64 to 80 atoms): 17 to 125 s each on 16 vCPUs (AMD EPYC, Intel Xeon).", "rev-vdW-DF2 single point on a slab, with a search for lower electronic states, 3 runs (64 to 80 atoms): 11 to 942 s each on 16 vCPUs (AMD EPYC).", "r²SCAN+rVV10 single point on a slab, with a search for lower electronic states, 2 runs (64 to 80 atoms): 66 to 88 s each on 16 vCPUs (AMD EPYC).", "optB88-vdW single point on a slab, with a search for lower electronic states, 2 runs (64 to 80 atoms): 23 to 32 s each on 16 vCPUs (AMD EPYC).", "RPBE single point on a slab, with a search for lower electronic states, 2 runs (64 to 80 atoms): 18 to 19 s each on 16 vCPUs (AMD EPYC).", "rev-vdW-DF2 force constants of an adsorbate by finite differences in the DFT code, 3 runs (80 atoms): 270 to 467 s each on 16 vCPUs (AMD EPYC)."]}